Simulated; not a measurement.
{"formula": "KSrPS4", "space_group": "Pnma", "property": "relaxed structure and formation energy", "method": {"name": "r²SCAN+rVV10", "program": "dft", "known_error": "On compounds with a large volume per atom in our tests, it missed measured formation enthalpies by 0.06 eV per atom and volumes by 1.7% on average. Its competing phases and elements may have used any of our builds. Put on one zero, their energies agreed within 0.13 meV per atom in nine of ten, but about one magnetic run in fifty ended in another state."}, "notes": ["The hull is built from a list of measured and predicted phases of these elements, in the same method. Most of those were relaxed by a learned potential and then loosely by DFT, which in a few left the potential's cell as it was.", "A label such as S1 counts that element's sites, in the structure's order.", "Our list of phases has no other structure of this formula, so none was compared.", "The gap in r²SCAN+rVV10 is typically 20 to 30% too narrow, by our tests."], "structure": {"cell": {"a": 16.677, "b": 6.62, "c": 6.549}, "sites": [["K", "4c", 0.2117, 0.25, 0.0235], ["Sr", "4c", 0.4768, 0.25, 0.21], ["P", "4c", 0.4014, 0.25, 0.7214], ["S", "4c", 0.0222, 0.25, 0.8435], ["S", "4c", 0.3305, 0.25, 0.4696], ["S", "8d", 0.1224, 0.5028, 0.3981]], "relaxed_in": "r²SCAN+rVV10", "before_relaxation": {"source": "a measured one from the Crystallography Open Database", "space_group": "Pnma", "cell": {"a": 16.821, "b": 6.627, "c": 6.558}, "sites": [["K", "4c", 0.2115, 0.25, 0.0155], ["Sr", "4c", 0.4789, 0.25, 0.2087], ["P", "4c", 0.4017, 0.25, 0.7213], ["S", "4c", 0.0209, 0.25, 0.8428], ["S", "4c", 0.3327, 0.25, 0.4685], ["S", "8d", 0.1218, 0.5035, 0.3971]]}}, "values": {"formation_energy_eV_per_atom": -1.371, "energy_above_hull_meV_per_atom": 0, "cohesive_energy_eV_per_atom": 4.05, "band_gap_eV": 2.99, "gap_is_direct": false, "least_direct_gap_eV": 3.0, "density_g_per_cm3": 2.63, "volume_Å3_per_atom": 25.82, "magnetic_order": "none", "dimensions_of_bonding": 3, "is_polar": false, "nearest_neighbours_Å": {"P–S": 2.03, "Sr–S": 2.97, "K–S": 3.32}, "neighbours": {"K": "8 S at 3.32 to 3.53 Å [1 more S at 4.13 Å]", "Sr": "8 S at 2.97 to 3.42 Å [1 more S at 3.70 Å]", "P": "4 S (1 at 2.03, 2 at 2.04 and 1 at 2.06 Å)", "S1": "1 P at 2.06 Å, 3 Sr (1 at 3.02 and 2 at 3.42 Å) and 1 K at 3.37 Å", "S2": "1 P at 2.03 Å, 1 Sr at 2.97 Å and 3 K (2 at 3.40 and 1 at 3.53 Å)", "S3": "1 P at 2.04 Å, 2 Sr at 3.03 and 3.10 Å and 2 K at 3.32 Å"}, "shortest_distances_of_other_pairs_Å": {"Sr–P": 3.44, "K–P": 3.73}, "lowest_mixture_of_other_formulas": [{"formula": "K4SrP2S8", "space_group": "Ibam", "share_of_atoms": 0.536, "formation_energy_eV_per_atom": -1.285, "structure_is_by_analogy": true}, {"formula": "Sr3P2S8", "space_group": "R-3c", "share_of_atoms": 0.464, "formation_energy_eV_per_atom": -1.433, "structure_is_by_analogy": true}], "energy_above_that_mixture_meV_per_atom": -17}, "measured": ["Measured at 220 K: a = 16.821 Å, b = 6.627 Å and c = 6.558 Å (Jiang et al., RSC Advances, 2017; COD 7228849). The relaxed volume is 1.1% smaller. In the measured cell, the relaxed fractional coordinates put every atom within 0.06 Å of its measured place.", "Measured: band gap 3.84 eV (orthorhombic, TlEuPS4 type, powder, 300 K, UV-vis diffuse reflectance).", "Measured: band gap 3.92 eV (orthorhombic, TlEuPS4 type, powder, 300 K, UV-vis diffuse reflectance).", "Measured: volume 26.11 Å³/atom (220 K, diffraction)."], "notes_on_the_results": {"notes": ["DFT reaches this structure both by itself and after a learned potential has taken the relaxation's first steps. No distortion of lower symmetry was looked for, except any that an order of spins or orbitals brings, so the crystal may be unstable against one.", "Through its 8 S, Sr shares edges with 4 Sr and 4 P, and corners with 2 Sr. Through its 4 S, P shares edges with 4 Sr. That count leaves out K.", "The formation energy is relative to bcc K, fcc Sr (ferromagnetic in r²SCAN+rVV10, unlike the real metal; the moments lower that metal by about 8 meV per Sr atom), black P (measured enthalpies usually start from red P or else from white P, which lies higher) and orthorhombic S₈.", "No moments survive from a start with parallel spins.", "The band gap is indirect, from a point near k = (0, 0, 0.35) to the zone-boundary point k = (0, 0, 0.5). At their nearest, the two edges' k-points lie 0.14 Å⁻¹ apart. The least direct gap lies at a point near k = (0, 0, 0.45). Here k is in the reciprocal axes of the conventional cell."]}, "run_times": {"relaxation_and_ground_state": ["The learned potential PET-MAD, first guess at the structure, which DFT may not use (28 atoms): 11 s on 4 vCPUs (Intel Xeon).", "r²SCAN+rVV10 single point, 3 runs (28 atoms): from 11 s (60 k-points) to 16 s (18 k-points, spin-polarised) on 16 vCPUs (AMD EPYC), summing to 39 s.", "r²SCAN+rVV10 relaxation, 2 runs (28 atoms, 6 steps): 15 s (18 k-points) and 17 s (12 k-points) on 16 vCPUs (AMD EPYC).", "r²SCAN+rVV10 single point with band energies, 3 runs (28 atoms, 18 k-points): from 12 s (bands at 13 k-points) to 18 s (bands at 36 k-points) on 16 vCPUs (AMD EPYC), summing to 42 s.", "Together these used 31 vCPU-minutes."]}}